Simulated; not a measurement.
{"formula": "NaAlTe2", "space_group": "I4/mcm", "property": "dielectric response", "method": {"name": "r²SCAN perturbation theory for the field, and r²SCAN+rVV10 finite displacements for the vibrations, at 0 K", "program": "dft", "known_error": "In our tests against measurements, in r²SCAN, electronic permittivities of main-group and closed-shell compounds were typically 4% too high (65 crystals), and static ones under 20 were 4% off (85, mostly measured at room temperature)."}, "notes": ["The indices and the reflectance, at normal incidence, hold well below the gap and above the vibrations, and the polarisability is by Clausius and Mossotti's relation. A single permittivity is a mean over directions, and the single index and the reflectance follow from the mean electronic permittivity. The principal indices are listed lowest first, and the birefringence is their spread.", "Tensors have x along a and y in the plane of a and b, and a Born tensor is that of the atom at its site's listed position, with a row for each direction of the field.", "The listed frequencies are harmonic, at Γ and transverse, with each degenerate set given once. Stability away from Γ wasn't calculated.", "The values leave out spin–orbit coupling.", "The remaining notes are on the crystal's structure and ground state.", "The gap in r²SCAN+rVV10 is typically 20 to 30% too narrow, by our tests."], "structure": {"cell": {"a": 8.2, "c": 6.823}, "sites": [["Na", "4a", 0, 0, 0.25], ["Al", "4b", 0, 0.5, 0.25], ["Te", "8h", 0.1738, 0.6738, 0]], "relaxed_in": "r²SCAN+rVV10", "starting_structure": "a calculated one from the Materials Project"}, "values": {"static_permittivity": 14.4, "electronic_permittivity": 6.62, "ionic_permittivity": 7.73, "refractive_index": 2.57, "principal_refractive_indices": [2.471, 2.471, 2.764], "birefringence": 0.293, "reflectance_below_the_gap": 0.194, "electronic_polarisability_Å3_per_formula_unit": 17.8, "static_permittivity_tensor": [[13.2, 0, 0], [0, 13.2, 0], [0, 0, 16.7]], "electronic_permittivity_tensor": [[6.11, 0, 0], [0, 6.11, 0], [0, 0, 7.64]], "born_charges_e": [{"site": "Na", "mean": 1.4, "tensor": [[1.53, 0, 0], [0, 1.53, 0], [0, 0, 1.13]]}, {"site": "Al", "mean": 2.49, "tensor": [[2.03, 0, 0], [0, 2.03, 0], [0, 0, 3.4]]}, {"site": "Te", "mean": -1.94, "tensor": [[-1.78, -0.24, 0], [-0.24, -1.78, 0], [0, 0, -2.26]]}], "infrared_active_frequencies_cm-1": [62, 76, 103, 287, 304], "permittivity_that_each_adds": [2.14, 1.75, 2.39, 0.88, 0.56], "other_optical_frequencies_cm-1": [65, 67, 67, 86, 116, 120, 147, 151, 258, 346], "highest_polar_longitudinal_frequency_cm-1": 334}, "ground_state": {"method": "r²SCAN+rVV10", "program": "dft", "energy_above_hull_meV_per_atom": 0, "magnetic_order": "none"}, "notes_on_the_results": {"notes": ["Of the 7.73 that the ions add to the mean permittivity, 2.39 comes from the vibration at 103 cm⁻¹ (kinetic energy 52% Te and 47% Na), 2.14 from that at 62 cm⁻¹ (92% Na) and 1.75 from that at 76 cm⁻¹ (50% Te and 46% Na). The polar vibrations' mean frequency, weighted by what each adds and taken over inverse squares, is 84 cm⁻¹.", "The lowest optical vibration's kinetic energy is 92% Na, and the highest one's 91% Al.", "The structure's symmetry forbids piezoelectricity."]}, "run_times": {"this_property": ["r²SCAN+rVV10 finite-difference Γ-point phonons with their ground state (8 atoms, 4×4×4 k-mesh): 87 s on 4 vCPUs (Intel Xeon Platinum 8488C).", "r²SCAN DFPT permittivity and Born charges with their ground state (8 atoms, 4×4×4 k-mesh, further k-points of its own for the field's response): 52 s on 4 vCPUs (Intel Xeon 6975P-C).", "Together these used 9.3 vCPU-minutes."]}}